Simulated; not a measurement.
{"formula": "CrRh2", "space_group": "P6_3/mmc", "property": "magnetocrystalline anisotropy and orbital moments", "method": {"name": "r²SCAN with spin–orbit coupling, in the projected form, by second variation, summed by tetrahedra", "program": "dft", "known_error": "On 20 ferromagnetic metals in our tests, given their measured structures and orders, it had the measured easy direction for 16 and the anisotropy constant within a factor of two for 10, but another order can reverse its sign. r²SCAN has no unique form for spins that can tilt. On 60 random magnets with small cells, in the DFT code but with smearing, older PAW data and coarser k-meshes, the spin–orbit part in its multicollinear form, which we trust less, differed from the projected form's by a median of 21%, and had the other sign for 6. In the projected form, second variation came within 10% of self-consistent runs for 56 of the 58 of those that had both."}, "notes": ["The anisotropy is for 0 K, and includes the dipolar energy. We haven't tested the orbital moments against measurements.", "The remaining notes are on the crystal's structure and ground state.", "r²SCAN puts the magnetic metals Cr, Fe and Co too low in energy beside many of their compounds, so one that has been made can seem unstable, most of all where that element is among its competing phases.", "r²SCAN can give a metal moments that are too large, or that the real one lacks, and can choose the wrong order."], "caution": "The crystal's structure or ground state is in some doubt; see the notes after the results.", "values": {"anisotropy_constant_MJ_per_m3": 1.3, "anisotropy_energy_meV_per_magnetic_atom": 0.33, "easy_axis": "[120]", "hard_axis": "a", "direction_is_clear_of_the_k_point_error": true, "orbital_moments_μB": {"spins along [120]": {"Cr": 0.028, "Rh": 0.016}, "spins along c": {"Cr": 0.0, "Rh": 0.007}}}, "structure": {"cell": {"a": 2.697, "c": 12.861}, "sites": [["Cr", "2b", 0, 0, 0.25], ["Rh", "4f", "1/3", "2/3", 0.0912]], "relaxed_in": "r²SCAN", "starting_structure": "a calculated one from the Alexandria database"}, "ground_state": {"method": "r²SCAN", "program": "dft", "energy_above_hull_meV_per_atom": 66, "magnetic_order": "antiferromagnetic"}, "notes_on_the_results": {"notes": ["In the calculated order, spins are opposed in 2/3 of the Cr–Cr pairs at 2.70 Å. The real crystal's pattern can be another.", "Spin–orbit coupling is added to the collinear state by second variation. In r²SCAN the spin moments within atomic spheres are Cr ±2.46, Rh ±0.09 μB.", "The easiest direction is [120]. Spins along c cost 0.328 meV per magnetic atom more, and along a, the hardest, 0.343. The barrier between the first two is K = 1.30 MJ/m³, to within about 0.05 from the k-points and how they are summed. The order has less symmetry than the crystal, and this is for the domain whose spins are reversed by the shortest step along [110] and kept by that along a.", "In meV per magnetic atom, the energy along c less that along [120] is made of +0.396 from spin–orbit coupling in second variation with smearing, +0.001 from removing the smearing and −0.068 from the dipolar fields between the atoms (without a sample's shape). Half the change in each element's spin–orbit energy is Cr −0.050, Rh +0.420. That splits what two elements cause together equally between them, and would add up to the first part if second order were exact.", "Orbital moments are means over a site's atoms, projected on orthogonalised (Löwdin) atomic orbitals, in second variation, and positive where parallel to the atom's spin.", "The dipolar part is summed over the spin density of the run without spin–orbit coupling. It leaves out each atom's field on itself, taking an atom to be all the points that lie nearest to it.", "In its projected form, r²SCAN sees the spin density only along the direction that is being tested, so a tilt of the spins away from that direction has no exchange field.", "The finest k-mesh has 2,352 points. The directions' energies are summed on it by tetrahedra, which have no smearing but converge more slowly with the k-mesh. The density, the spin and orbital moments and the elements' shares have a Gaussian smearing of 0.1 eV. The PAW data and the cutoff, of 528 eV, are the defaults of the DFT code.", "The remaining notes are on the crystal's structure and ground state.", "Another structure of this formula, one from Alexandria in space group Pnma, lies 14 meV per atom below the crystal.", "In its magnetic order, a distortion strains the crystal by up to 0.6% and shifts atoms by up to 0.02 Å, which is averaged out in the structure that is given."]}, "run_times": {"this_property": ["r²SCAN single point (12 atoms, 294 k-points, spin-polarised): 20 s on 8 vCPUs (Intel Xeon).", "NumPy and SciPy, dipolar sum over the spin density: 4 s on 8 vCPUs (Intel Xeon).", "r²SCAN single point with force-theorem magnetic anisotropy, continued from the converged state (12 atoms, 294 k-points, 2,352-point k-mesh for the non-self-consistent bands, spin-polarised): 5.7 min on 8 vCPUs (Intel Xeon).", "Together these used 48 vCPU-minutes."]}}